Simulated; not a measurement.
{"formula": "Cu2CoSnS4", "space_group": "I-42m", "property": "the paramagnet's gap, local moments and mass enhancement, from its d electrons' repulsion", "method": {"name": "DFT+DMFT, starting from the crystal as relaxed in r²SCAN", "program": "w2dynamics 1.1.5; Quantum ESPRESSO 7.5; TRIQS 4.0.2", "settings": {"double_counting": "following", "bands": "pbesol", "kelvin": 600, "anion_u": true}, "run_in": "PBEsol+DMFT at 600 K", "by_quantity": ["band gap: PBEsol+DMFT at 600 K, paramagnetic"], "in_general": "Dynamical mean-field theory solves open d shells' density–density repulsion by quantum Monte Carlo, without magnetic order, spin–orbit coupling or correlations between atoms. It starts from DFT, with a fixed U lowering anions' p levels. U is from linear response (±0.5 eV), and J 70% of the atom's. Gaps are mostly within 1 eV of measurement (Fe₂O₃'s is nearly doubled), γ within about threefold. Some Mott insulators stay metallic. This calculation starts from PBEsol's bands. In our tests its gaps on r²SCAN's and PBEsol's bands differed by up to about 0.8 eV, either way. On r²SCAN's its γ was lower in 9 of 10 metals, typically by 15%, and so further below measurement in 8. On r²SCAN's bands over a third of the high-spin oxides of Mn, Fe and Co didn't settle, and so got no values. On PBEsol's, the fluoride MnF₂'s gap is 2 to 4 eV too narrow. Quantum ESPRESSO gives the bands and U. TRIQS gives the orbitals and lattice sums, and w2dynamics the Monte Carlo, which TRIQS repeats. Our own scripts run the loop, fit the self-energy, and derive gaps, masses and γ.", "caveats": ["A broad band may give none, though it holds many states. The gap is found from a self-energy that is continued from imaginary frequencies, so gaps that differ by under about 0.4 eV may differ only by noise.", "Hund's coupling, the double counting and the use of a U on anions were chosen here to suit measured gaps, masses and heat capacities, perhaps including this crystal's."]}, "values": {"paramagnet's_state_by_DMFT_(insulator_semimetal_bad_metal_damped_metal_or_Fermi_liquid)": "insulator", "paramagnet's_gap_by_DMFT_in_eV": 0.7, "magnetic_ions'_share_of_the_states_at_the_poorer_edge_of_the_gap_by_DMFT_taken_as_0_if_there_is_no_gap_or_a_wide_band_sets_it_in_%": 7, "mass_enhancement_by_DMFT": null, "electronic_heat_capacity_coefficient_γ_by_DMFT_per_formula_unit_in_mJ/(mol_K²)": null, "paramagnet's_largest_lasting_local_moment_along_one_axis_by_DMFT_in_μB": 2.8, "largest_instantaneous_local_moment_along_one_axis_by_DMFT_in_μB": 2.85}, "structure": {"cell": {"a": 5.382, "c": 10.712}, "sites": [["Cu", "4d", 0, 0.5, 0.25], ["Co", "2a", 0, 0, 0], ["Sn", "2b", 0, 0, 0.5], ["S", "8i", 0.2369, 0.2369, 0.1315]], "relaxed_in": "r²SCAN", "starting_structure": "a measured one from the Crystallography Open Database"}, "notes_on_the_results": {"notes": ["DFT+DMFT of the paramagnet at 600 K, by w2dynamics and TRIQS on Quantum ESPRESSO's PBEsol bands without spin. The p levels are lowered by a fixed U, from linear response in other compounds: 3 eV on S. The d shells have U from linear response and J at 70% of the free atom's: 7.3 and 0.88 eV for Co. Those of Cu have too few states just above or just below the Fermi level to count as open, and were left as bands.", "The paramagnet is an insulator, with a gap of 0.7 eV, where the bands have none. In their nearest 0.5 eV, the main bodies of states are 34% Co d on the filled side and 7% Co d on the empty one. They begin 0.3 eV further apart than the gap's edges, so the few states that set it may be of another kind.", "Co's d shell holds 7.06 electrons with its share of the bonds (7.83 in the bands), and that number fluctuates by ±0.48. Electrons in each orbital, lowest level first (x lies along a, and z at right angles to a and b): e (dz²) 1.93; e (dx²−y²) 1.75; t₂ (dxz and dyz) 1.06 × 2; t₂ (dxy) 1.26.", "Co's moment is 2.85 μB at any instant, as a root mean square along one axis, and 2.79 μB of that lasts rather than being screened. Its d states peak at about −2.5 and +2.3 eV from the middle of the gap. Peaks that lie over 1 eV away are rough, and may merge. A broad band may give none, though it holds many states. The gap is found from a self-energy that is continued from imaginary frequencies, so gaps that differ by under about 0.4 eV may differ only by noise."], "on_the_method": {"caveats": ["In their nearest 0.5 eV, the main bodies of states are 34% Co d on the filled side and 7% Co d on the empty one. They begin 0.3 eV further apart than the gap's edges, so the few states that set it may be of another kind."]}}, "run_times": {"this_calculation": ["Quantum ESPRESSO, DFPT@PBEsol linear-response Hubbard U with its ground state (8 atoms, 1 perturbed atom, coarse k- and q-meshes): 9.9 min on 16 vCPUs (Intel Xeon)."]}}